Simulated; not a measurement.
{"material": "amorphous GeO₂", "defect": "P in place of O", "method": "These results are calculated by density functional theory, in the hybrid HSE06 unless a key names another functional. The film is modelled by 6 periodic cells, with no surface, which were chosen from 11 for a low energy and a wide gap. First the learned potential PET-MAD-S 1.6 quenched them from the melt at about 60 K/ps, with springs to keep hot anions from pairing. r²SCAN then aged each by keeping whichever of over 100 local disturbances lowered it, and r²SCAN+rVV10 relaxed it to zero stress. Plain r²SCAN then relaxed its atoms once more. Each site is a random O atom of a cell. The film only relaxes about the defect, and isn't melted or annealed with it, so an impurity that was there during growth may be bonded otherwise. Our plane-wave PAW DFT code relaxed each charge at fixed volume and spin, first in r²SCAN (500 eV) from distorted starts and from the neighbouring charges' structures, and then in HSE06 (450 eV) from the best of those, at the k-point (¼, ¼, ¼), with Γ too for the band edges. Spin–orbit coupling and zero-point motion are left out. Charged cells have Kumagai and Oba's correction, and vertical levels that of Gake et al., both in our own code, with the film's dielectric constants from perturbation theory in r²SCAN, at Γ in one to three of its cells.", "known_error": "In our tests, mostly on vacancies, H and main-group guests in oxides and nitrides, a site's thermodynamic level in HSE06 moved by 0.05 eV in VASP at the same structures (root mean square), by 0.2 in a cell four times as large, and by 0.2 with 60% more starts, which moved a mean of six sites by 0.1. Most hardly moved, and a few by 1 eV or more. Those starts moved HSE06's vertical levels by 0.4 eV, and formation energies in both HSE06 and r²SCAN by 0.2, apart from two sites in Si₃N₄. Where we compared them, HSE06's gaps of such cells lay from about 1.5 eV under measured ones (SiO₂ and AlN) to about 1 over (Nb₂O₅), so whether a level near an edge is in a real film's gap isn't settled.", "check_against_measurements": "In HSE06, eleven vertical levels in amorphous oxides were 0.9 eV from measured absorption, photoemission and detrapping energies (root mean square), which misses our bar of 0.6, though an absorption also has the attraction that these leave out. The error in a change was 1.2 eV, against 2.1 for predicting none. HSE06's thermodynamic levels in two silicate glasses failed against redox potentials in melts: under 80% of pairs were in order, and changes were worse than predicting none. A melt compensates each charge and these cells don't, and the errors follow the defect's charge, by about 1 eV for each unit.", "definitions": "A level is the Fermi level at which two relaxed charges are equal in energy, whatever barrier lies between them. A vertical level keeps the atoms of its first charge, and has no attraction between electron and hole. Each method's edges are its own highest filled and lowest empty levels of the same cell with nothing added. They can be tail states, and they and the film's own traps can lie on the miscoordinated atoms that a fast quench leaves. U is the level at which a charge gains an electron less that at which it loses one. It is given only at sites where every carrier is on or beside the defect, so its mean needn't be the difference of the mean levels. A carrier counts as spread if under about half of it lies in a sphere of 15 atoms' volume. So small a cell can't hold a shallow, hydrogen-like state. A state with no unpaired electron is spin-restricted. Each method has its own state of each charge, which is the lowest that it found, except that one with a spread carrier has to be 0.7 eV lower to count, and one with a carrier trapped elsewhere 0.5 eV. Charges that weren't tried can be lower, as the film itself can trap further carriers. A bond is any contact within 0.45 Å of the covalent radii's sum that no third atom bridges at over 80°. Formation energies have the Fermi level at the method's own valence edge, and exchange atoms with black P and O₂ molecules. They leave out what the glass itself gained, where undoing the defect shows a gain. An atom's spin or share is that in its Voronoi cell.", "charges_tried": ["+1", "0", "−1"], "site": "6 of 6", "place_angstrom": [-0.15, 12.2, 4.83], "bonds_of_the_O_that_was_there_in_r2scan": "Ge at 1.75, Ge at 1.75 Å", "the_host_cells_atoms_by_number_of_bonds_in_r2scan": {"Ge": {"4": 36}, "O": {"2": 72}}, "structure_before_relaxing_made_from_the_r2scan_host": {"lattice_angstrom": [[12.216, -0.336, -0.375], [-0.352, 12.298, 0.174], [-0.378, 0.186, 11.481]], "positions_angstrom": {"Ge1": [4.86, 0.44, 0.19], "Ge2": [6.83, 8.52, 10.1], "Ge3": [-0.54, 3.35, 10.43], "Ge4": [0.73, 9.36, 10.86], "Ge5": [4.32, 2.21, 8.97], "Ge6": [9.07, 8.0, 1.31], "Ge7": [1.39, 0.42, 5.83], "Ge8": [5.92, 10.61, 8.27], "Ge9": [1.84, 3.31, 5.37], "Ge10": [2.24, 6.26, 4.77], "Ge11": [1.4, 2.48, 8.1], "Ge12": [11.34, 9.26, 7.46], "Ge13": [0.03, 0.58, 3.05], "Ge14": [2.13, 7.08, 8.0], "Ge15": [7.05, 9.04, 5.98], "Ge16": [1.27, 8.75, 3.51], "Ge17": [6.58, 1.39, 7.22], "Ge18": [6.08, 2.75, 1.65], "Ge19": [10.29, 5.98, 3.48], "Ge20": [3.29, 4.46, 1.14], "Ge21": [4.14, 5.23, 9.86], "Ge22": [1.81, 9.72, 6.42], "Ge23": [4.03, 10.02, 10.54], "Ge24": [-0.35, 6.58, 10.3], "Ge25": [3.63, 7.49, 2.4], "Ge26": [1.88, 1.79, 1.03], "Ge27": [6.91, 4.95, 11.27], "Ge28": [7.38, 5.02, 2.96], "Ge29": [11.21, 3.07, 3.67], "Ge30": [9.01, 1.97, 5.55], "Ge31": [6.43, 7.96, 3.19], "Ge32": [9.42, 6.96, 6.29], "Ge33": [11.46, 10.01, 1.29], "Ge34": [9.22, 1.82, 8.48], "Ge35": [9.28, 11.52, 6.87], "Ge36": [8.71, 6.24, 9.04], "O37": [11.63, 1.87, 2.5], "O38": [2.03, 3.4, 1.7], "O39": [2.29, 3.55, 7.04], "O40": [2.88, 4.55, 10.86], "O41": [0.54, 10.41, 0.48], "O42": [0.18, 3.42, 8.85], "O43": [-0.02, 9.72, 9.33], "O44": [9.75, 2.62, 7.01], "O45": [10.88, 11.55, 1.84], "O46": [1.59, 0.6, 2.27], "O47": [3.52, 6.52, 8.88], "O48": [2.37, 8.69, 2.14], "O49": [0.56, 1.89, -0.12], "O50": [5.15, 1.23, 10.16], "O51": [9.58, 0.33, 5.34], "O52": [1.99, 6.26, 6.47], "O53": [7.41, 7.42, 8.84], "O54": [8.11, 7.6, -0.08], "O55": [2.33, 1.67, 4.97], "O56": [-0.35, 4.98, 11.04], "O57": [7.47, 2.04, 8.59], "O58": [10.27, 6.95, 2.03], "O59": [6.99, 3.31, 3.04], "O60": [6.51, 3.29, 11.62], "O61": [4.78, 3.91, 1.82], "O62": [9.41, 0.08, 8.22], "O63": [2.63, 1.84, 9.15], "O64": [5.15, 8.23, 2.01], "O65": [6.4, 11.95, 7.29], "O66": [4.89, 1.72, 7.39], "O67": [8.73, 5.37, 3.98], "O68": [9.08, 5.65, 7.42], "O69": [2.01, 11.43, 6.69], "O70": [8.31, 10.18, 6.35], "O71": [6.22, 6.23, 3.46], "O72": [10.04, 9.28, 0.63], "O73": [10.02, 8.15, 7.45], "O74": [4.78, 3.89, 8.95], "O75": [5.81, 9.23, 7.19], "O76": [5.75, 1.04, 1.59], "O77": [2.24, 9.49, 4.76], "O78": [9.56, 2.81, 4.15], "O79": [3.34, 1.26, 0.28], "O80": [10.88, 10.87, 7.05], "O81": [10.2, 6.75, 9.81], "O82": [3.65, 7.04, 4.11], "O83": [11.3, 4.65, 2.97], "O84": [0.3, 7.75, 11.42], "O85": [0.6, 6.76, 8.8], "O86": [2.43, 4.57, 4.33], "O87": [7.99, 8.47, 2.6], "O88": [8.1, 4.91, 10.01], "O89": [4.17, 11.19, 11.86], "O90": [10.01, 2.49, 9.87], "O91": [5.13, 8.65, 10.6], "O92": [2.62, 8.74, 7.64], "O93": [0.89, 7.09, 3.99], "O94": [7.26, 2.0, 5.72], "O95": [0.08, 3.34, 5.4], "O96": [2.45, 9.33, 10.61], "O97": [4.36, 10.87, 9.03], "O98": [10.63, 6.73, 5.05], "O99": [-0.19, 9.58, 3.14], "O100": [7.88, 5.41, 1.32], "O101": [7.87, 7.52, 5.71], "O102": [6.14, 9.1, 4.48], "O103": [7.12, 10.16, 9.5], "O104": [0.17, 9.12, 6.52], "O105": [5.48, 5.87, 10.8], "O106": [0.64, 1.18, 7.22], "O107": [3.06, 6.14, 1.46], "P108": [-0.15, 12.2, 4.83]}}, "gap_in_hse06_ev": 5.16, "gap_in_r2scan_ev": 3.88, "levels": [{"charges": "+1/0", "above_valence_edge_in_hse06_ev": 3.08, "below_conduction_edge_in_hse06_ev": 2.08, "above_valence_edge_in_r2scan_ev": 2.16}, {"charges": "0/−1", "above_valence_edge_in_hse06_ev": 4.25, "below_conduction_edge_in_hse06_ev": 0.91, "above_valence_edge_in_r2scan_ev": 3.34}], "vertical_levels": [{"from_charge": "+1", "to_charge": "0", "above_valence_edge_in_hse06_ev": 5.22, "below_conduction_edge_in_hse06_ev": -0.06, "notes_on_hse06": ["Here it lies within the conduction band."]}, {"from_charge": "0", "to_charge": "+1", "above_valence_edge_in_hse06_ev": 1.1, "below_conduction_edge_in_hse06_ev": 4.06}, {"from_charge": "0", "to_charge": "−1", "above_valence_edge_in_hse06_ev": 5.23, "below_conduction_edge_in_hse06_ev": -0.07, "notes_on_hse06": ["Here it lies within the conduction band."]}, {"from_charge": "−1", "to_charge": "0", "above_valence_edge_in_hse06_ev": 3.23, "below_conduction_edge_in_hse06_ev": 1.93}], "u_by_charge_in_hse06_ev": {"0": 1.17}, "states_in_hse06": [{"charge": "+1", "unpaired_electrons": 0, "carriers": "on or beside the defect", "lowest_of_the_charges_tried_at_fermi_levels": "below 3.08 eV", "formation_energy_in_r2scan_ev": 1.86, "correction_included_in_hse06_ev": 0.38, "bonds_of_the_added_P": "O at 1.76, Ge at 2.38, Ge at 2.39 Å", "new_bonds_between_anions": ["O51–P108 at 1.76 Å"], "unpaired_electrons_tried_in_either_method": [0, 2], "starts": {"HSE06": 1, "r²SCAN": 11}, "largest_force_ev_per_angstrom": 0.022, "relaxed_positions_of_atoms_that_moved_over_0.15_angstrom": {"Ge7": [1.2, 0.4, 5.9], "Ge9": [1.69, 3.23, 5.25], "Ge10": [2.07, 6.26, 4.74], "Ge12": [11.38, 9.18, 7.58], "Ge13": [-0.39, 0.76, 2.76], "Ge29": [11.12, 3.12, 3.38], "Ge30": [9.24, 1.94, 5.47], "Ge33": [11.44, 10.08, 1.16], "Ge34": [9.27, 1.99, 8.4], "Ge35": [9.3, 11.44, 7.01], "O37": [11.38, 2.09, 2.01], "O38": [2.22, 3.25, 1.63], "O39": [2.14, 3.58, 6.88], "O43": [0.21, 9.52, 9.31], "O44": [9.89, 2.67, 6.89], "O45": [10.74, 11.66, 1.4], "O46": [1.32, 0.69, 2.35], "O51": [10.19, 0.27, 5.4], "O55": [2.21, 1.57, 5.0], "O57": [7.54, 2.23, 8.43], "O58": [10.18, 7.1, 2.23], "O59": [6.89, 3.36, 3.14], "O61": [4.86, 4.07, 1.72], "O62": [9.29, 0.24, 8.1], "O63": [2.71, 1.95, 9.07], "O70": [8.3, 10.37, 6.11], "O76": [5.56, 1.15, 1.62], "O78": [9.54, 2.59, 3.93], "O79": [3.14, 0.75, 0.26], "O80": [10.82, 10.82, 7.49], "O82": [3.52, 6.97, 4.07], "O86": [2.15, 4.57, 4.24], "O87": [7.85, 8.62, 2.48], "O88": [8.2, 4.91, 10.13], "O89": [4.42, 11.2, 11.87], "O93": [0.76, 7.2, 4.01], "O94": [7.55, 1.57, 5.66], "O95": [-0.06, 3.06, 5.1], "O96": [2.55, 9.31, 10.79], "O99": [-0.16, 9.87, 3.1], "P108": [-1.19, 12.01, 5.02]}}, {"charge": "0", "unpaired_electrons": 1, "carriers": "on or beside the defect", "lowest_of_the_charges_tried_at_fermi_levels": "above 3.08 eV and below 4.25 eV", "formation_energy_in_r2scan_ev": 4.02, "bonds_of_the_added_P": "Ge at 2.27, Ge at 2.30 Å", "atoms_with_most_spin": [{"atom": "P108", "spin": 0.77}], "unpaired_electrons_tried_in_either_method": [1], "starts": {"HSE06": 1, "r²SCAN": 17}, "largest_force_ev_per_angstrom": 0.036, "relaxed_positions_of_atoms_that_moved_over_0.15_angstrom": {"Ge13": [-0.23, 0.67, 2.88], "Ge20": [3.37, 4.52, 0.99], "Ge21": [4.26, 5.28, 9.74], "Ge29": [11.08, 3.01, 3.61], "Ge33": [11.48, 10.05, 1.13], "Ge34": [9.09, 1.88, 8.61], "Ge35": [9.18, 11.54, 7.1], "O37": [11.25, 1.92, 2.27], "O38": [2.23, 3.34, 1.54], "O39": [2.12, 3.6, 6.98], "O40": [2.95, 4.7, 10.73], "O42": [0.02, 3.31, 8.81], "O43": [0.21, 9.52, 9.25], "O44": [9.62, 2.67, 7.13], "O45": [10.9, 11.65, 1.42], "O46": [1.44, 0.83, 2.39], "O47": [3.66, 6.49, 8.66], "O50": [5.07, 1.33, 10.28], "O51": [9.53, 0.34, 5.57], "O52": [1.87, 6.29, 6.39], "O60": [6.67, 3.27, 11.66], "O61": [4.91, 4.05, 1.61], "O62": [9.26, 0.14, 8.4], "O63": [2.6, 2.13, 9.29], "O69": [2.23, 11.41, 6.65], "O76": [5.59, 1.14, 1.63], "O79": [3.12, 0.73, 0.29], "O80": [10.75, 10.91, 7.49], "O85": [0.73, 6.61, 8.83], "O86": [2.25, 4.52, 4.27], "O89": [4.4, 11.17, 11.89], "O95": [0.03, 2.99, 5.22], "O96": [2.57, 9.31, 10.71], "O99": [-0.16, 9.7, 3.03], "O104": [0.13, 9.39, 6.49], "O105": [5.6, 5.86, 10.71], "O106": [0.84, 1.06, 7.34], "P108": [-0.73, 11.79, 4.99]}}, {"charge": "−1", "unpaired_electrons": 0, "lowest_of_the_charges_tried_at_fermi_levels": "above 4.25 eV", "formation_energy_in_r2scan_ev": 7.36, "correction_included_in_hse06_ev": 0.2, "bonds_of_the_added_P": "Ge at 2.18, Ge at 2.20 Å", "other_minima": [{"uncorrected_energy_over_this_in_hse06_ev": 0.08, "unpaired_electrons": 0}], "unpaired_electrons_tried_in_either_method": [0], "starts": {"HSE06": 2, "r²SCAN": 8}, "largest_force_ev_per_angstrom": 0.011, "relaxed_positions_of_atoms_that_moved_over_0.15_angstrom": {"Ge13": [-0.09, 0.58, 2.94], "Ge33": [11.47, 10.04, 1.13], "Ge35": [9.21, 11.51, 7.04], "O37": [11.55, 1.91, 2.27], "O43": [0.12, 9.5, 9.29], "O45": [10.94, 11.64, 1.44], "O47": [3.6, 6.49, 8.73], "O51": [9.3, 0.24, 5.5], "O62": [9.32, 0.13, 8.35], "O63": [2.65, 2.07, 9.24], "O70": [8.31, 10.1, 6.55], "O78": [9.53, 2.66, 4.11], "O80": [10.77, 10.87, 7.46], "O95": [0.04, 3.22, 5.3], "O99": [-0.25, 9.45, 2.92], "O106": [0.8, 1.1, 7.34], "P108": [-0.68, 11.72, 4.94]}}]}